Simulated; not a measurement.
{"material": "Rh₂Ge on InAlP₂(001)", "family": "semiconductors under one contact", "design": {"semiconductor": "InAlP2", "face": "(001)", "contact": "Rh2Ge"}, "name": "Rh₂Ge on InAlP₂(001)", "semiconductor": "InAlP2", "semiconductor_face": "(001)", "contact": "Rh2Ge", "contact_structure": "Co₂Si type", "contact_space_group": "Pnma", "spin": "none, so any magnetic order is left out", "terminating_element": null, "segregated_element": null, "method": "Periodic cells of alternating semiconductor and contact, each with two interfaces and its own orientation of the contact, which takes the strain. The learned potential PET-MAD chose each cell's endings and arrangement. Our DFT code then relaxed all but the semiconductor's middle in r²SCAN (PAW, 480 eV). A barrier joins r²SCAN's Fermi level to the bulk's HSE06 band edges through the electrostatic potential in that middle, with spin–orbit coupling in the valence edge. It and the interface energy are means of the cell's two interfaces. The interface energy is against the bulk semiconductor and the strained contact, whose strain energy is the learned potential's, at the chemical potentials given, which are in the middle of any range that is left free, and against the pure element for any added atoms. That with no reservoir has each cell at the potentials that favour it least, of those that the two crystals allow with the difference between the two mixed elements held as given. A relaxation has settled once its forces are under 0.12 eV/Å and the next step promises under 0.03 eV, or once they are under 0.35 eV/Å and two steps have gained under 0.03 eV.", "check_against_measurements": {"summary": "The calculated electron barriers were compared with 84 published values, for cleanly laid metals and a few silicides on 16 semiconductors, and their difference between two semiconductors under one contact was 0.42 eV off (root mean square), or 0.38 eV without two partly finished cases. Diamond, SiC, GaN and ZnO were then set aside, as their barriers had been 0.6 to 1.2 eV off in separate checks of changing the contact, and on the other eleven it was 0.30 eV off, against 0.58 eV for predicting none, with barriers that were 0.16 eV too low on average, and nearly 0.4 eV on ZnS, ZnTe and CdTe. The difference between two contacts on one III–V crystal was worse than predicting none, and so was that between two nitrides or other such compounds on Si or Ge. On Ge, counting a later comparison, six of the seven contacts that were calculated under 0.35 eV measure 0.49 to 0.60. The ordered alloys, InAs, GaSb, AlSb, AlP, BP, BAs, BeTe, CdSe, the polar faces of CdS, compound contacts on any of these but Si and Ge, hole barriers, interface energies and the effect of changing the face are unchecked.", "properties": {"electron barrier": {"bar": "missed, with an error in a change of 0.42 eV, against a bar of 0.40 and 1.50 for predicting no change, once two partly finished cases are counted", "least_change_taken_as_resolved": "0.45 eV"}}, "failed": {"a barrier's change between two contacts on one III–V crystal": "an error in a change of 0.22 eV, against a bar of 0.40 and 0.17 for predicting no change", "a barrier's change between two nitrides or other such compounds on Si or Ge": "an error in a change of 0.36 eV, against a bar of 0.40 and 0.26 for predicting no change"}}, "notes": ["every interface is clean and at 0 K; the search lets the outer 3 to 4 Å of each crystal mix, which for a reactive metal can take up most or all of the contact, as that may be only 11 Å thick", "the search is short and can miss the lowest arrangement, and the barriers have no image lowering or band bending", "the k-mesh is shifted to leave out the zone's centre, so states at a band's very edge aren't sampled; a negative barrier means that the Fermi level lies in the band, and its size is rough", "VASP supplied the band edges' small steps from the k-mesh to the true extrema, and the spin–orbit shift", "the two mixed elements' chemical potentials differ as the energies of formation of InP and AlP do, or as nearly as the contact allows", "InAlP₂ is an ordered crystal, which stands for the alloy with equal parts"], "caution": "Some of these results are doubtful; see the notes after them.", "electron_barrier_eV": 1.24, "hole_barrier_eV": 0.99, "hse06_band_gap_eV": 2.23, "interface_energy_J_per_m2": 0.44, "interface_energy_with_no_reservoir_J_per_m2": 0.82, "values_are": "means over the cells", "cells_without_a_result": 0, "barrier_standard_error_eV": 0.14, "barrier_standard_error_is": "from the difference between a cell's two interfaces", "chemical_potentials_against_the_elements_eV": {"In": -0.36, "Al": -1.1, "P": -0.36, "Rh": -0.35, "Ge": -0.7}, "cells": [{"contact_face": "(011)", "contact_strains_percent": [3.3, -0.7], "area_angstrom2": 96.6, "formula": "Al25Ge32In24P55Rh73", "electron_barrier_eV": 1.36, "hole_barrier_eV": 0.88, "interface_energy_J_per_m2": 0.56, "rough_electron_barriers_at_the_semiconductors_upper_and_lower_faces_from_the_field_in_its_middle_eV": [1.28, 1.43], "k_mesh": [6, 2, 1], "largest_force_eV_per_angstrom": 0.095, "relaxation_settled": true, "thickest_mixed_layer_angstrom": 1.6, "contact_atoms": 105, "contact_atoms_over_3.6_angstrom_from_the_semiconductors": 66, "structure_from_the_learned_potential": {"lattice_angstrom": [[4.012, 4.012, 0.0], [-12.035, 12.035, 0.0], [-5.737, 4.27, 39.477]], "species": ["Rh", "Rh", "Rh", "Ge", "Ge", "Rh", "Ge", "Ge", "Ge", "Ge", "Ge", "Ge", "Rh", "Rh", "Rh", "Rh", "Rh", "Rh", "Rh", "Al", "P", "Rh", "Rh", "Rh", "P", "Rh", "P", "P", "P", "Rh", "P", "Rh", "In", "In", "In", "In", "In", "In", "P", "P", "P", "P", "P", "P", "Al", "Al", "Al", "Al", "Al", "Al", "P", "P", "P", "P", "P", "P", "In", "In", "In", "In", "In", "In", "P", "P", "P", "P", "P", "P", "Al", "Al", "Al", "Al", "Al", "Al", "P", "P", "P", "P", "P", "P", "In", "In", "In", "In", "In", "In", "P", "P", "P", "P", "P", "P", "Al", "Al", "Al", "Al", "Al", "Al", "P", "P", "P", "P", "P", "P", "In", "In", "In", "In", "In", "In", "P", "P", "P", "P", "P", "P", "Al", "Al", "Al", "Al", "Al", "Al", "P", "P", "P", "P", "Rh", "P", "P", "Rh", "P", "Rh", "Rh", "Rh", "Rh", "Rh", "Rh", "Rh", "Rh", "Rh", "Ge", "Ge", "Rh", "Ge", "Ge", "Ge", "Ge", "Ge", "Ge", "Rh", "Rh", "Rh", "Rh", "Rh", "Rh", "Rh", "Rh", "Rh", "Rh", "Rh", "Rh", "Rh", "Rh", "Rh", "Rh", "Ge", "Ge", "Ge", "Ge", "Ge", "Ge", "Ge", "Ge", "Rh", "Rh", "Rh", "Rh", "Rh", "Rh", "Rh", "Rh", "Rh", "Rh", "Rh", "Rh", "Rh", "Rh", "Rh", "Rh", "Ge", "Ge", "Ge", "Ge", "Ge", "Ge", "Ge", "Ge", "Rh", "Rh", "Rh", "Rh", "Rh", "Rh", "Rh", "Rh", "Rh", "Rh", "Rh", "Rh"], "cartesian_positions_angstrom": [[3.366, 3.545, -15.27], [-8.795, 9.459, -15.11], [-2.619, 9.775, -15.072], [-10.214, 13.754, -15.152], [-4.115, 7.839, -15.048], [-2.811, 3.434, -14.94], [-0.972, 5.027, -14.922], [-6.87, 11.0, -14.956], [-0.838, 8.557, -14.096], [2.378, 5.497, -14.046], [-7.486, 7.761, -14.017], [-6.737, 14.519, -14.037], [-8.809, 12.109, -13.849], [0.799, 3.674, -13.748], [-2.979, 6.057, -13.537], [-5.057, 9.741, -13.542], [0.571, 0.718, -13.189], [-6.174, 12.357, -12.824], [-0.154, 6.223, -12.759], [-9.53, 14.069, -12.496], [-4.066, 7.906, -12.424], [-7.858, 9.916, -12.299], [-1.549, 3.098, -12.172], [-1.927, 8.343, -11.898], [-3.403, 4.3, -11.915], [-6.297, 7.586, -11.869], [-4.573, 11.179, -11.704], [-8.102, 12.076, -11.683], [0.248, 4.318, -11.602], [2.512, 4.217, -11.518], [-11.254, 12.351, -11.003], [-3.881, 6.202, -10.887], [-10.008, 10.104, -10.306], [-1.405, 6.349, -10.17], [-6.155, 9.628, -10.056], [-2.287, 9.926, -9.736], [-1.758, 2.112, -9.683], [2.047, 2.31, -9.651], [-4.0, 6.038, -8.428], [-8.129, 9.981, -8.427], [-7.87, 13.988, -8.332], [0.136, 6.065, -8.238], [-4.255, 9.955, -8.249], [0.114, 2.084, -8.037], [-7.999, 11.975, -7.074], [-4.02, 4.103, -7.047], [-4.094, 12.035, -7.044], [-4.059, 7.958, -7.009], [-7.924, 15.981, -6.978], [0.023, 4.089, -6.867], [-6.047, 12.023, -5.692], [-9.958, 12.025, -5.685], [-2.017, 8.026, -5.718], [-6.077, 8.001, -5.714], [2.079, 4.024, -5.674], [-2.036, 4.04, -5.679], [-6.018, 10.03, -4.14], [-6.018, 14.041, -4.14], [-2.006, 6.018, -4.14], [-2.006, 10.03, -4.14], [-10.03, 14.041, -4.14], [2.006, 6.018, -4.14], [-4.012, 10.03, -2.588], [-8.024, 10.03, -2.588], [0.0, 6.018, -2.588], [-4.012, 6.018, -2.588], [-8.024, 14.041, -2.588], [0.0, 2.006, -2.588], [-4.012, 12.035, -1.294], [-8.024, 12.035, -1.294], [0.0, 8.024, -1.294], [-4.012, 8.024, -1.294], [0.0, 0.0, -1.294], [0.0, 4.012, -1.294], [-6.018, 12.035, 0.0], [-10.03, 12.035, 0.0], [-2.006, 8.024, 0.0], [-6.018, 8.024, 0.0], [2.006, 4.012, 0.0], [-2.006, 4.012, 0.0], [-6.018, 10.03, 1.552], [-6.018, 14.041, 1.552], [-2.006, 6.018, 1.552], [-2.006, 10.03, 1.552], [-10.03, 14.041, 1.552], [2.006, 6.018, 1.552], [-4.012, 10.03, 3.104], [-8.024, 10.03, 3.104], [0.0, 6.018, 3.104], [-4.012, 6.018, 3.104], [-8.024, 14.041, 3.104], [0.0, 2.006, 3.104], [-4.012, 12.035, 4.398], [-8.024, 12.035, 4.398], [0.0, 8.024, 4.398], [-4.012, 8.024, 4.398], [0.0, 0.0, 4.398], [0.0, 4.012, 4.398], [-6.016, 11.962, 5.75], [-10.025, 11.97, 5.669], [-2.015, 8.081, 5.69], [-6.027, 8.029, 5.727], [2.014, 4.0, 5.67], [-2.003, 4.05, 5.648], [-1.988, 2.041, 7.154], [-9.998, 13.988, 7.165], [-2.022, 6.057, 7.195], [-9.986, 9.989, 7.274], [-2.093, 10.054, 7.32], [-5.998, 9.965, 7.406], [0.034, 6.106, 8.664], [0.028, 2.064, 8.691], [-4.013, 6.105, 8.746], [-8.052, 14.017, 8.766], [-8.064, 9.894, 8.92], [-3.983, 9.981, 9.078], [3.903, 4.077, 9.935], [0.067, 4.117, 9.952], [-4.017, 4.123, 10.041], [-7.902, 11.986, 10.103], [-4.176, 7.908, 10.358], [-4.342, 11.961, 10.494], [-10.1, 12.013, 11.144], [-1.938, 3.808, 11.09], [1.795, 4.366, 11.629], [-1.516, 7.004, 11.63], [-6.208, 7.247, 11.817], [-6.721, 14.058, 11.925], [-5.908, 9.537, 11.907], [-6.398, 11.765, 11.982], [-4.732, 5.509, 12.042], [3.938, 4.011, 12.421], [-0.669, 5.096, 12.476], [-8.862, 13.262, 12.613], [-3.46, 7.314, 12.719], [-8.004, 9.078, 12.838], [-2.056, 2.323, 12.78], [-4.371, 10.055, 13.526], [-0.685, 7.791, 13.644], [1.65, 3.72, 13.814], [-8.557, 11.308, 13.992], [0.086, 1.957, 13.96], [-6.483, 13.715, 14.069], [-2.68, 5.154, 14.014], [-5.917, 8.106, 14.1], [-5.195, 11.908, 14.988], [-2.625, 8.744, 14.873], [0.638, 5.847, 14.933], [-8.54, 14.724, 15.022], [-10.581, 12.315, 15.029], [-0.892, 3.922, 15.098], [-4.676, 6.258, 15.05], [-6.835, 10.098, 15.185], [-1.898, 6.506, 15.961], [-7.896, 12.523, 16.141], [-1.145, 1.194, 16.007], [-7.131, 7.251, 16.062], [-3.448, 3.965, 16.295], [-9.364, 10.053, 16.508], [1.367, 2.756, 16.43], [-4.633, 8.798, 16.347], [0.361, 5.266, 17.326], [-5.615, 11.313, 17.396], [-1.916, 8.995, 17.279], [-7.896, 15.053, 17.367], [-4.013, 6.574, 17.409], [-10.004, 12.592, 17.48], [-1.218, 3.327, 17.454], [-7.185, 9.406, 17.534], [-0.662, 7.221, 18.427], [-6.637, 13.27, 18.544], [2.148, 4.017, 18.49], [-3.838, 10.03, 18.491], [-2.248, 5.292, 18.539], [-8.207, 11.361, 18.698], [0.052, 1.565, 18.619], [-5.935, 7.598, 18.611], [-3.215, 7.822, 19.501], [-9.213, 13.862, 19.547], [-2.456, 2.551, 19.53], [-8.439, 8.598, 19.598], [-4.766, 5.32, 19.835], [-10.751, 11.368, 19.938], [0.028, 4.101, 19.891], [-5.974, 10.134, 19.965], [-0.962, 6.592, 20.795], [-6.929, 12.641, 20.931], [-3.261, 10.35, 20.874], [2.779, 4.324, 20.88], [-5.371, 7.933, 20.988], [0.692, 1.926, 20.98], [-2.532, 4.67, 20.92], [-8.53, 10.713, 21.039], [-1.986, 8.551, 21.913], [-7.969, 14.613, 22.028], [0.832, 5.35, 21.99], [-5.188, 11.37, 22.11], [-3.585, 6.625, 21.99], [-9.549, 12.708, 22.071], [-1.261, 2.924, 22.108], [-7.314, 8.924, 22.184], [-4.602, 9.154, 23.118], [1.469, 3.152, 23.145], [-3.79, 3.878, 23.026], [-9.804, 9.96, 23.18], [-6.104, 6.639, 23.439], [0.022, 0.723, 23.442], [-1.262, 5.43, 23.36], [-7.365, 11.441, 23.516]]}, "structure_relaxed_in_r2scan": {"lattice_angstrom": [[4.012, 4.012, 0.0], [-12.035, 12.035, 0.0], [-5.678, 4.134, 39.465]], "species": ["Rh", "Rh", "Rh", "Ge", "Ge", "Rh", "Ge", "Ge", "Ge", "Ge", "Ge", "Ge", "Rh", "Rh", "Rh", "Rh", "Rh", "Rh", "Rh", "Al", "P", "Rh", "Rh", "Rh", "P", "Rh", "P", "P", "P", "Rh", "P", "Rh", "In", "In", "In", "In", "In", "In", "P", "P", "P", "P", "P", "P", "Al", "Al", "Al", "Al", "Al", "Al", "P", "P", "P", "P", "P", "P", "In", "In", "In", "In", "In", "In", "P", "P", "P", "P", "P", "P", "Al", "Al", "Al", "Al", "Al", "Al", "P", "P", "P", "P", "P", "P", "In", "In", "In", "In", "In", "In", "P", "P", "P", "P", "P", "P", "Al", "Al", "Al", "Al", "Al", "Al", "P", "P", "P", "P", "P", "P", "In", "In", "In", "In", "In", "In", "P", "P", "P", "P", "P", "P", "Al", "Al", "Al", "Al", "Al", "Al", "P", "P", "P", "P", "Rh", "P", "P", "Rh", "P", "Rh", "Rh", "Rh", "Rh", "Rh", "Rh", "Rh", "Rh", "Rh", "Ge", "Ge", "Rh", "Ge", "Ge", "Ge", "Ge", "Ge", "Ge", "Rh", "Rh", "Rh", "Rh", "Rh", "Rh", "Rh", "Rh", "Rh", "Rh", "Rh", "Rh", "Rh", "Rh", "Rh", "Rh", "Ge", "Ge", "Ge", "Ge", "Ge", "Ge", "Ge", "Ge", "Rh", "Rh", "Rh", "Rh", "Rh", "Rh", "Rh", "Rh", "Rh", "Rh", "Rh", "Rh", "Rh", "Rh", "Rh", "Rh", "Ge", "Ge", "Ge", "Ge", "Ge", "Ge", "Ge", "Ge", "Rh", "Rh", "Rh", "Rh", "Rh", "Rh", "Rh", "Rh", "Rh", "Rh", "Rh", "Rh"], "cartesian_positions_angstrom": [[3.34, 3.608, -15.316], [-8.859, 9.518, -15.057], [-2.646, 9.822, -15.114], [-10.237, 13.796, -15.16], [-4.104, 7.897, -15.06], [-2.81, 3.537, -14.926], [-0.95, 5.103, -14.95], [-6.886, 11.02, -14.93], [-0.84, 8.658, -14.11], [2.351, 5.527, -14.096], [-7.48, 7.797, -14.109], [-6.817, 14.547, -14.012], [-8.849, 12.171, -13.842], [0.765, 3.699, -13.772], [-2.902, 6.128, -13.518], [-5.01, 9.777, -13.436], [0.528, 0.731, -13.19], [-6.289, 12.456, -12.674], [-0.121, 6.278, -12.746], [-9.608, 14.075, -12.456], [-4.023, 7.934, -12.37], [-7.708, 9.818, -12.385], [-1.492, 3.028, -12.151], [-1.886, 8.349, -11.892], [-3.272, 4.32, -11.97], [-6.184, 7.487, -11.793], [-4.438, 11.5, -11.871], [-8.245, 11.924, -11.661], [0.234, 4.32, -11.6], [2.485, 4.228, -11.527], [-11.255, 12.352, -10.994], [-3.825, 6.154, -10.893], [-10.113, 10.061, -10.272], [-1.373, 6.344, -10.162], [-6.222, 9.513, -10.048], [-2.234, 9.841, -9.687], [-1.765, 2.079, -9.651], [2.038, 2.332, -9.632], [-3.986, 6.028, -8.411], [-8.174, 9.966, -8.441], [-7.897, 13.983, -8.306], [0.132, 6.069, -8.208], [-4.293, 9.965, -8.326], [0.112, 2.078, -8.019], [-8.022, 11.964, -7.069], [-4.028, 4.104, -7.02], [-4.12, 12.024, -7.051], [-4.086, 7.973, -7.026], [-7.943, 15.978, -6.96], [0.005, 4.084, -6.854], [-6.063, 12.016, -5.698], [-9.97, 12.02, -5.681], [-2.044, 8.036, -5.724], [-6.099, 8.0, -5.729], [2.062, 4.024, -5.669], [-2.047, 4.039, -5.668], [-6.018, 10.03, -4.14], [-6.018, 14.041, -4.14], [-2.006, 6.018, -4.14], [-2.006, 10.03, -4.14], [-10.03, 14.041, -4.14], [2.006, 6.018, -4.14], [-4.012, 10.03, -2.588], [-8.024, 10.03, -2.588], [0.0, 6.018, -2.588], [-4.012, 6.018, -2.588], [-8.024, 14.041, -2.588], [0.0, 2.006, -2.588], [-4.012, 12.035, -1.294], [-8.024, 12.035, -1.294], [0.0, 8.024, -1.294], [-4.012, 8.024, -1.294], [0.0, 0.0, -1.294], [0.0, 4.012, -1.294], [-6.018, 12.035, 0.0], [-10.03, 12.035, 0.0], [-2.006, 8.024, 0.0], [-6.018, 8.024, 0.0], [2.006, 4.012, 0.0], [-2.006, 4.012, 0.0], [-6.018, 10.03, 1.552], [-6.018, 14.041, 1.552], [-2.006, 6.018, 1.552], [-2.006, 10.03, 1.552], [-10.03, 14.041, 1.552], [2.006, 6.018, 1.552], [-4.012, 10.03, 3.104], [-8.024, 10.03, 3.104], [0.0, 6.018, 3.104], [-4.012, 6.018, 3.104], [-8.024, 14.041, 3.104], [0.0, 2.006, 3.104], [-4.012, 12.035, 4.398], [-8.024, 12.035, 4.398], [0.0, 8.024, 4.398], [-4.012, 8.024, 4.398], [0.0, 0.0, 4.398], [0.0, 4.012, 4.398], [-6.016, 11.978, 5.747], [-10.024, 11.985, 5.674], [-2.012, 8.084, 5.692], [-6.026, 8.041, 5.727], [2.014, 4.014, 5.672], [-2.006, 4.064, 5.659], [-1.996, 2.051, 7.154], [-9.992, 14.004, 7.163], [-2.031, 6.071, 7.208], [-9.991, 10.004, 7.266], [-2.083, 10.06, 7.307], [-5.998, 9.981, 7.393], [0.029, 6.116, 8.682], [0.029, 2.084, 8.687], [-4.026, 6.138, 8.767], [-8.047, 14.052, 8.774], [-8.062, 9.947, 8.915], [-3.978, 10.005, 9.057], [3.922, 4.112, 9.922], [0.04, 4.12, 9.955], [-4.039, 4.129, 10.03], [-7.904, 12.031, 10.12], [-4.162, 7.957, 10.372], [-4.316, 12.013, 10.429], [-10.112, 12.071, 11.204], [-1.961, 3.843, 11.125], [1.739, 4.419, 11.669], [-1.553, 7.058, 11.635], [-6.245, 7.256, 11.814], [-6.788, 14.064, 11.898], [-5.977, 9.557, 11.885], [-6.283, 11.798, 11.939], [-4.713, 5.538, 12.041], [3.871, 3.987, 12.387], [-0.716, 5.156, 12.521], [-8.838, 13.204, 12.7], [-3.501, 7.354, 12.729], [-8.022, 9.049, 12.87], [-2.058, 2.375, 12.832], [-4.416, 10.046, 13.502], [-0.75, 7.834, 13.661], [1.605, 3.779, 13.864], [-8.561, 11.24, 14.031], [0.104, 1.953, 13.924], [-6.459, 13.701, 14.053], [-2.701, 5.134, 14.015], [-5.93, 8.071, 14.102], [-5.209, 11.885, 14.989], [-2.672, 8.747, 14.891], [0.6, 5.859, 14.946], [-8.561, 14.728, 14.976], [-10.585, 12.299, 15.014], [-0.918, 3.894, 15.103], [-4.67, 6.255, 15.084], [-6.82, 10.042, 15.193], [-1.9, 6.498, 15.946], [-7.897, 12.518, 16.106], [-1.139, 1.218, 16.001], [-7.144, 7.195, 16.047], [-3.457, 3.96, 16.299], [-9.354, 10.036, 16.506], [1.39, 2.722, 16.434], [-4.644, 8.778, 16.388], [0.351, 5.232, 17.314], [-5.62, 11.297, 17.377], [-1.906, 8.972, 17.277], [-7.889, 15.048, 17.326], [-3.996, 6.546, 17.426], [-9.988, 12.556, 17.465], [-1.211, 3.294, 17.461], [-7.182, 9.366, 17.531], [-0.65, 7.187, 18.432], [-6.644, 13.261, 18.529], [2.153, 4.004, 18.473], [-3.852, 9.996, 18.486], [-2.225, 5.27, 18.541], [-8.174, 11.344, 18.688], [0.062, 1.528, 18.621], [-5.946, 7.548, 18.602], [-3.231, 7.795, 19.494], [-9.222, 13.848, 19.498], [-2.453, 2.521, 19.521], [-8.436, 8.597, 19.57], [-4.745, 5.259, 19.833], [-10.715, 11.328, 19.911], [0.065, 4.053, 19.904], [-5.944, 10.098, 19.953], [-0.965, 6.526, 20.803], [-6.914, 12.601, 20.92], [-3.253, 10.337, 20.852], [2.827, 4.309, 20.872], [-5.343, 7.891, 20.973], [0.729, 1.899, 20.977], [-2.514, 4.604, 20.928], [-8.51, 10.684, 21.033], [-1.969, 8.523, 21.884], [-7.922, 14.6, 21.998], [0.854, 5.31, 21.986], [-5.172, 11.345, 22.111], [-3.556, 6.582, 21.975], [-9.5, 12.701, 22.052], [-1.251, 2.852, 22.125], [-7.291, 8.879, 22.164], [-4.575, 9.122, 23.097], [1.479, 3.133, 23.122], [-3.773, 3.835, 23.004], [-9.776, 9.936, 23.155], [-6.064, 6.586, 23.399], [0.109, 0.688, 23.446], [-1.189, 5.333, 23.39], [-7.311, 11.374, 23.515]]}}, {"contact_face": "(100)", "contact_strains_percent": [5.9, 0.1], "area_angstrom2": 64.4, "formula": "Al16Ge20In16P36Rh45", "electron_barrier_eV": 1.26, "hole_barrier_eV": 0.97, "interface_energy_J_per_m2": 0.34, "rough_electron_barriers_at_the_semiconductors_upper_and_lower_faces_from_the_field_in_its_middle_eV": [0.93, 1.59], "k_mesh": [4, 4, 1], "largest_force_eV_per_angstrom": 0.109, "relaxation_settled": true, "thickest_mixed_layer_angstrom": 1.9, "contact_atoms": 65, "contact_atoms_over_3.6_angstrom_from_the_semiconductors": 36, "structure_from_the_learned_potential": {"lattice_angstrom": [[8.024, 0.0, 0.0], [0.0, 8.024, 0.0], [1.697, -2.531, 38.129]], "species": ["Rh", "Rh", "Rh", "Rh", "Rh", "Ge", "Ge", "Rh", "Ge", "Ge", "Rh", "Rh", "Rh", "Rh", "P", "Rh", "Rh", "P", "P", "P", "In", "In", "Rh", "In", "In", "P", "P", "P", "P", "Al", "Al", "Al", "Al", "P", "P", "P", "P", "In", "In", "In", "In", "P", "P", "P", "P", "Al", "Al", "Al", "Al", "P", "P", "P", "P", "In", "In", "In", "In", "P", "P", "P", "P", "Al", "Al", "Al", "Al", "P", "P", "P", "P", "In", "In", "In", "In", "P", "P", "P", "P", "Al", "Al", "Al", "Al", "P", "P", "P", "P", "Rh", "Rh", "Rh", "Rh", "Rh", "Rh", "Ge", "Ge", "Ge", "Ge", "Rh", "Rh", "Rh", "Rh", "Rh", "Rh", "Rh", "Rh", "Ge", "Ge", "Ge", "Ge", "Rh", "Rh", "Rh", "Rh", "Rh", "Rh", "Rh", "Rh", "Ge", "Ge", "Ge", "Ge", "Rh", "Rh", "Rh", "Rh", "Rh", "Rh", "Rh", "Rh", "Ge", "Ge", "Ge", "Ge", "Rh", "Rh"], "cartesian_positions_angstrom": [[1.838, 6.517, -14.981], [1.88, 2.513, -14.916], [5.205, 0.463, -14.762], [5.101, 4.529, -14.689], [7.971, 0.603, -14.086], [2.788, 0.466, -13.965], [2.702, 4.551, -13.873], [-0.002, 4.534, -13.844], [6.521, 6.471, -13.531], [6.511, 2.554, -13.537], [4.126, 2.406, -12.97], [4.073, 6.568, -12.847], [0.896, 6.847, -12.319], [1.668, 3.14, -11.93], [0.476, 1.139, -11.928], [5.92, 4.381, -11.847], [6.371, 0.165, -11.785], [4.191, 0.573, -11.636], [3.637, 4.623, -11.501], [0.184, 4.8, -11.498], [2.246, 7.838, -10.136], [6.078, 2.341, -10.018], [1.968, 5.272, -9.993], [6.055, 6.282, -9.834], [1.994, 2.655, -9.319], [3.866, 5.983, -8.442], [0.154, 5.943, -8.383], [4.177, 2.05, -8.222], [7.885, 2.019, -8.168], [0.029, 7.946, -7.033], [3.992, 7.981, -7.04], [4.041, 4.073, -6.981], [7.99, 4.054, -6.949], [6.019, -0.043, -5.729], [6.007, 4.04, -5.65], [2.013, 0.005, -5.7], [2.014, 4.017, -5.688], [6.018, 6.018, -4.14], [6.018, 2.006, -4.14], [2.006, 6.018, -4.14], [2.006, 2.006, -4.14], [0.0, 6.018, -2.588], [0.0, 2.006, -2.588], [4.012, 6.018, -2.588], [4.012, 2.006, -2.588], [0.0, 0.0, -1.294], [8.024, 4.012, -1.294], [4.012, 8.024, -1.294], [4.012, 4.012, -1.294], [6.018, 0.0, 0.0], [6.018, 4.012, 0.0], [2.006, 0.0, 0.0], [2.006, 4.012, 0.0], [6.018, 6.018, 1.552], [6.018, 2.006, 1.552], [2.006, 6.018, 1.552], [2.006, 2.006, 1.552], [0.0, 6.018, 3.104], [0.0, 2.006, 3.104], [4.012, 6.018, 3.104], [4.012, 2.006, 3.104], [0.0, 0.0, 4.398], [8.024, 4.012, 4.398], [4.012, 8.024, 4.398], [4.012, 4.012, 4.398], [6.02, -0.007, 5.702], [6.02, 4.005, 5.702], [2.005, -0.006, 5.699], [2.005, 4.006, 5.699], [1.976, 6.013, 7.25], [1.976, 2.001, 7.25], [6.034, 6.012, 7.253], [6.034, 2.0, 7.253], [4.002, 6.01, 8.792], [4.002, 1.997, 8.791], [8.023, 1.982, 8.84], [8.023, 5.994, 8.839], [4.068, 4.004, 10.078], [4.068, -0.008, 10.079], [7.957, 3.986, 10.165], [7.957, 7.997, 10.166], [6.07, 4.01, 11.645], [6.07, -0.002, 11.646], [1.681, 8.008, 11.787], [1.681, 3.997, 11.787], [3.841, 8.0, 12.456], [3.841, 3.988, 12.455], [6.683, 2.004, 12.625], [6.685, 6.015, 12.624], [1.684, 1.989, 13.127], [1.686, 6.002, 13.127], [4.294, 5.999, 13.805], [4.294, 1.987, 13.805], [0.387, 3.995, 14.126], [0.388, 8.01, 14.128], [5.862, -0.008, 14.338], [5.861, 4.004, 14.339], [2.763, 8.009, 15.025], [2.762, 3.994, 15.021], [7.642, 1.991, 15.337], [7.643, 6.003, 15.333], [4.615, 1.994, 16.175], [4.614, 6.005, 16.176], [2.043, 1.99, 16.397], [2.044, 6.002, 16.389], [6.036, 8.011, 16.766], [6.037, 4.0, 16.767], [0.648, 8.005, 16.996], [0.648, 3.998, 16.993], [3.485, 8.014, 17.764], [3.478, 3.997, 17.757], [6.86, 1.99, 17.975], [6.865, 6.007, 17.97], [1.719, 1.984, 18.865], [1.725, 6.006, 18.863], [4.313, 1.992, 19.038], [4.309, 6.009, 19.03], [0.304, 8.018, 19.421], [0.313, 3.987, 19.414], [5.717, 8.004, 19.594], [5.708, 4.007, 19.571], [2.895, 8.019, 20.474], [2.885, 3.983, 20.454], [7.462, 1.999, 20.656], [7.504, 5.995, 20.651], [4.666, 1.984, 21.504], [4.676, 6.002, 21.51], [2.084, 1.991, 21.739], [2.025, 6.011, 21.603], [6.078, 8.005, 22.04], [6.084, 3.984, 22.004], [0.63, 8.051, 22.202], [0.65, 3.977, 22.214]]}, "structure_relaxed_in_r2scan": {"lattice_angstrom": [[8.024, 0.0, 0.0], [0.0, 8.024, 0.0], [1.713, -2.611, 38.1]], "species": ["Rh", "Rh", "Rh", "Rh", "Rh", "Ge", "Ge", "Rh", "Ge", "Ge", "Rh", "Rh", "Rh", "Rh", "P", "Rh", "Rh", "P", "P", "P", "In", "In", "Rh", "In", "In", "P", "P", "P", "P", "Al", "Al", "Al", "Al", "P", "P", "P", "P", "In", "In", "In", "In", "P", "P", "P", "P", "Al", "Al", "Al", "Al", "P", "P", "P", "P", "In", "In", "In", "In", "P", "P", "P", "P", "Al", "Al", "Al", "Al", "P", "P", "P", "P", "In", "In", "In", "In", "P", "P", "P", "P", "Al", "Al", "Al", "Al", "P", "P", "P", "P", "Rh", "Rh", "Rh", "Rh", "Rh", "Rh", "Ge", "Ge", "Ge", "Ge", "Rh", "Rh", "Rh", "Rh", "Rh", "Rh", "Rh", "Rh", "Ge", "Ge", "Ge", "Ge", "Rh", "Rh", "Rh", "Rh", "Rh", "Rh", "Rh", "Rh", "Ge", "Ge", "Ge", "Ge", "Rh", "Rh", "Rh", "Rh", "Rh", "Rh", "Rh", "Rh", "Ge", "Ge", "Ge", "Ge", "Rh", "Rh"], "cartesian_positions_angstrom": [[1.831, 6.607, -15.017], [1.879, 2.542, -14.951], [5.169, 0.529, -14.748], [5.078, 4.612, -14.699], [7.889, 0.689, -14.082], [2.768, 0.534, -13.971], [2.655, 4.618, -13.958], [0.0, 4.623, -13.892], [6.502, 6.531, -13.58], [6.493, 2.652, -13.582], [4.115, 2.518, -13.037], [4.06, 6.594, -12.844], [0.911, 6.884, -12.38], [1.642, 3.137, -11.974], [0.452, 1.126, -11.917], [5.929, 4.427, -11.844], [6.444, 0.031, -11.662], [4.333, 0.673, -11.736], [3.622, 4.619, -11.558], [0.195, 4.821, -11.526], [2.423, 7.808, -10.326], [6.104, 2.342, -10.039], [1.947, 5.291, -10.022], [6.053, 6.146, -9.738], [1.986, 2.66, -9.369], [3.813, 5.954, -8.436], [0.186, 5.9, -8.375], [4.169, 2.025, -8.256], [7.899, 1.995, -8.182], [0.035, 7.908, -7.042], [3.986, 7.954, -7.048], [4.024, 4.033, -6.978], [8.002, 4.02, -6.94], [6.015, -0.043, -5.737], [6.005, 4.035, -5.655], [2.014, 0.013, -5.693], [2.011, 4.005, -5.67], [6.018, 6.018, -4.14], [6.018, 2.006, -4.14], [2.006, 6.018, -4.14], [2.006, 2.006, -4.14], [0.0, 6.018, -2.588], [0.0, 2.006, -2.588], [4.012, 6.018, -2.588], [4.012, 2.006, -2.588], [0.0, 0.0, -1.294], [8.024, 4.012, -1.294], [4.012, 8.024, -1.294], [4.012, 4.012, -1.294], [6.018, 0.0, 0.0], [6.018, 4.012, 0.0], [2.006, 0.0, 0.0], [2.006, 4.012, 0.0], [6.018, 6.018, 1.552], [6.018, 2.006, 1.552], [2.006, 6.018, 1.552], [2.006, 2.006, 1.552], [0.0, 6.018, 3.104], [0.0, 2.006, 3.104], [4.012, 6.018, 3.104], [4.012, 2.006, 3.104], [0.0, 0.0, 4.398], [8.024, 4.012, 4.398], [4.012, 8.024, 4.398], [4.012, 4.012, 4.398], [6.019, -0.001, 5.709], [6.019, 4.011, 5.709], [2.003, 0.0, 5.703], [2.003, 4.012, 5.702], [1.963, 6.017, 7.248], [1.962, 2.006, 7.248], [6.03, 6.017, 7.259], [6.03, 2.006, 7.259], [3.989, 6.016, 8.802], [3.989, 2.006, 8.801], [8.016, 2.003, 8.851], [8.016, 6.014, 8.85], [4.055, 4.01, 10.083], [4.055, -0.001, 10.081], [7.94, 4.008, 10.182], [7.941, 8.019, 10.18], [6.06, 4.013, 11.676], [6.056, -0.004, 11.664], [1.671, 8.016, 11.797], [1.67, 4.006, 11.798], [3.828, 8.021, 12.471], [3.828, 4.005, 12.47], [6.678, 1.999, 12.612], [6.686, 6.021, 12.616], [1.657, 2.0, 13.131], [1.667, 6.01, 13.131], [4.312, 6.013, 13.82], [4.308, 2.002, 13.823], [0.371, 4.007, 14.172], [0.366, 8.016, 14.168], [5.862, -0.003, 14.372], [5.867, 4.01, 14.366], [2.739, 8.02, 15.023], [2.743, 4.004, 15.023], [7.64, 2.0, 15.348], [7.641, 6.012, 15.347], [4.634, 2.008, 16.191], [4.634, 6.011, 16.194], [2.051, 1.999, 16.37], [2.054, 6.012, 16.366], [6.035, 8.02, 16.792], [6.045, 4.007, 16.79], [0.642, 8.013, 17.008], [0.64, 4.008, 17.008], [3.472, 8.025, 17.741], [3.463, 4.005, 17.744], [6.879, 1.993, 17.986], [6.883, 6.022, 17.984], [1.732, 1.993, 18.837], [1.734, 6.006, 18.839], [4.338, 1.994, 18.982], [4.331, 6.017, 18.974], [0.344, 8.025, 19.438], [0.346, 4.001, 19.434], [5.723, 8.009, 19.565], [5.718, 4.01, 19.526], [2.896, 8.021, 20.417], [2.893, 3.984, 20.403], [7.458, 2.013, 20.623], [7.505, 6.015, 20.638], [4.67, 1.985, 21.441], [4.661, 5.99, 21.437], [2.086, 1.998, 21.668], [2.037, 6.023, 21.571], [6.081, 7.993, 22.022], [6.091, 3.99, 21.964], [0.638, 8.074, 22.153], [0.649, 4.0, 22.156]]}}, {"contact_face": "(001)", "contact_strains_percent": [3.3, -5.7], "area_angstrom2": 64.4, "formula": "Al16Ge21In16P35Rh46", "electron_barrier_eV": 1.15, "hole_barrier_eV": 1.09, "interface_energy_J_per_m2": 0.34, "rough_electron_barriers_at_the_semiconductors_upper_and_lower_faces_from_the_field_in_its_middle_eV": [0.7, 1.59], "k_mesh": [6, 2, 1], "largest_force_eV_per_angstrom": 0.116, "relaxation_settled": true, "thickest_mixed_layer_angstrom": 2.4, "contact_atoms": 67, "contact_atoms_over_3.6_angstrom_from_the_semiconductors": 37, "structure_from_the_learned_potential": {"lattice_angstrom": [[4.012, 4.012, 0.0], [-8.024, 8.024, 0.0], [1.831, -4.384, 38.335]], "species": ["Rh", "Rh", "Rh", "Ge", "Ge", "Ge", "Rh", "Rh", "Rh", "Rh", "Ge", "Ge", "Ge", "Rh", "P", "Rh", "P", "Rh", "Rh", "Rh", "P", "In", "In", "In", "In", "P", "P", "P", "P", "Al", "Al", "Al", "Al", "P", "P", "P", "P", "In", "In", "In", "In", "P", "P", "P", "P", "Al", "Al", "Al", "Al", "P", "P", "P", "P", "In", "In", "In", "In", "P", "P", "P", "P", "Al", "Al", "Al", "Al", "P", "P", "P", "P", "In", "In", "In", "In", "P", "P", "P", "P", "P", "Rh", "Al", "Al", "P", "Rh", "Al", "P", "P", "Rh", "Rh", "Rh", "Rh", "Al", "Rh", "Ge", "Ge", "Ge", "Rh", "Rh", "Rh", "Rh", "Rh", "Rh", "Ge", "Ge", "Ge", "Rh", "Rh", "Rh", "Rh", "Rh", "Rh", "Ge", "Ge", "Ge", "Rh", "Rh", "Rh", "Rh", "Rh", "Rh", "Ge", "Ge", "Ge", "Rh", "Rh", "Rh", "Rh", "Rh", "Rh", "Ge", "Ge", "Ge", "Rh", "Rh", "Rh"], "cartesian_positions_angstrom": [[-1.21, 7.323, -15.565], [-3.863, 9.875, -15.537], [1.54, 4.566, -15.514], [-6.14, 7.61, -15.246], [-3.428, 5.065, -15.13], [-0.707, 2.344, -15.107], [-1.062, 4.757, -14.47], [1.627, 1.725, -14.135], [-4.002, 7.302, -14.088], [0.972, 6.819, -13.679], [-1.372, 6.963, -13.233], [1.07, 4.43, -13.182], [-4.031, 9.8, -13.179], [-0.442, 2.662, -12.593], [0.516, 0.656, -12.326], [-2.954, 5.408, -12.339], [-5.06, 6.194, -12.305], [2.722, 3.433, -11.878], [-2.45, 8.518, -11.872], [-5.435, 8.323, -11.737], [-2.3, 3.418, -11.576], [-2.103, 6.494, -9.971], [2.067, 5.372, -9.958], [-6.031, 6.258, -9.751], [-5.992, 9.941, -9.695], [-0.032, 5.981, -8.458], [-0.061, 1.972, -8.282], [-3.974, 6.06, -8.262], [-3.981, 10.069, -8.145], [0.046, 7.988, -7.088], [-0.072, 4.032, -7.062], [-3.967, 8.018, -6.93], [-0.011, 0.041, -6.91], [-1.934, 8.012, -5.697], [-5.998, 8.033, -5.66], [1.941, 4.02, -5.701], [-2.022, 4.004, -5.7], [-2.006, 6.018, -4.14], [-2.006, 10.03, -4.14], [2.006, 2.006, -4.14], [2.006, 6.018, -4.14], [0.0, 6.018, -2.588], [-4.012, 6.018, -2.588], [-4.012, 10.03, -2.588], [0.0, 2.006, -2.588], [0.0, 8.024, -1.294], [-4.012, 8.024, -1.294], [0.0, 0.0, -1.294], [0.0, 4.012, -1.294], [-2.006, 8.024, 0.0], [-6.018, 8.024, 0.0], [2.006, 4.012, 0.0], [-2.006, 4.012, 0.0], [-2.006, 6.018, 1.552], [-2.006, 10.03, 1.552], [2.006, 2.006, 1.552], [2.006, 6.018, 1.552], [0.0, 6.018, 3.104], [-4.012, 6.018, 3.104], [-4.012, 10.03, 3.104], [0.0, 2.006, 3.104], [0.0, 8.024, 4.398], [-4.012, 8.024, 4.398], [0.0, 0.0, 4.398], [0.0, 4.012, 4.398], [-1.985, 7.982, 5.638], [-6.02, 8.04, 5.687], [1.985, 4.091, 5.687], [-2.007, 3.978, 5.787], [-2.033, 9.975, 7.143], [2.035, 2.095, 7.191], [-1.924, 6.061, 7.269], [1.906, 5.987, 7.428], [0.103, 1.462, 8.694], [-4.045, 6.109, 8.733], [-4.008, 9.863, 8.756], [-0.12, 6.039, 9.18], [-4.583, 7.979, 9.871], [-2.123, 7.129, 10.164], [-3.599, 4.265, 10.198], [-7.164, 7.642, 10.195], [-0.325, 2.434, 10.589], [-1.112, 4.553, 10.691], [1.2, 5.741, 11.498], [-1.592, 8.698, 11.699], [-4.861, 10.371, 12.015], [-0.557, 0.671, 12.014], [-3.975, 8.245, 12.039], [1.038, 3.153, 12.227], [-6.495, 6.698, 12.415], [-1.493, 6.2, 12.489], [-3.334, 4.083, 12.632], [-1.139, 3.586, 13.686], [-4.081, 6.284, 13.686], [-6.804, 8.907, 13.758], [0.705, 5.519, 13.9], [-1.864, 8.324, 13.95], [-4.685, 10.932, 14.177], [-2.033, 5.576, 14.877], [-4.737, 8.246, 14.88], [0.702, 2.884, 15.097], [2.366, 4.661, 15.507], [-0.279, 7.221, 15.458], [-2.988, 9.888, 15.544], [-1.918, 3.019, 16.057], [-4.566, 5.673, 16.097], [-7.236, 8.332, 16.177], [0.066, 5.012, 16.854], [-2.573, 7.654, 16.803], [-5.236, 10.316, 16.89], [-2.292, 5.299, 17.51], [-4.939, 7.952, 17.493], [0.411, 2.624, 17.573], [-0.022, 7.582, 17.908], [-2.662, 10.224, 17.954], [2.678, 4.888, 17.929], [-1.394, 3.522, 18.919], [-4.035, 6.217, 18.942], [-6.696, 8.856, 18.967], [0.867, 5.779, 19.274], [-1.787, 8.447, 19.324], [-4.455, 11.123, 19.318], [-1.483, 6.084, 20.01], [-4.148, 8.755, 20.005], [1.19, 3.414, 19.968], [-3.504, 4.083, 20.717], [-6.145, 6.76, 20.775], [-0.792, 1.405, 20.738], [-1.122, 3.794, 21.36], [-3.77, 6.445, 21.428], [-6.456, 9.134, 21.461], [0.689, 5.534, 21.772], [-2.042, 8.238, 21.822], [-4.705, 10.882, 21.808]]}, "structure_relaxed_in_r2scan": {"lattice_angstrom": [[4.012, 4.012, 0.0], [-8.024, 8.024, 0.0], [1.848, -4.379, 38.32]], "species": ["Rh", "Rh", "Rh", "Ge", "Ge", "Ge", "Rh", "Rh", "Rh", "Rh", "Ge", "Ge", "Ge", "Rh", "P", "Rh", "P", "Rh", "Rh", "Rh", "P", "In", "In", "In", "In", "P", "P", "P", "P", "Al", "Al", "Al", "Al", "P", "P", "P", "P", "In", "In", "In", "In", "P", "P", "P", "P", "Al", "Al", "Al", "Al", "P", "P", "P", "P", "In", "In", "In", "In", "P", "P", "P", "P", "Al", "Al", "Al", "Al", "P", "P", "P", "P", "In", "In", "In", "In", "P", "P", "P", "P", "P", "Rh", "Al", "Al", "P", "Rh", "Al", "P", "P", "Rh", "Rh", "Rh", "Rh", "Al", "Rh", "Ge", "Ge", "Ge", "Rh", "Rh", "Rh", "Rh", "Rh", "Rh", "Ge", "Ge", "Ge", "Rh", "Rh", "Rh", "Rh", "Rh", "Rh", "Ge", "Ge", "Ge", "Rh", "Rh", "Rh", "Rh", "Rh", "Rh", "Ge", "Ge", "Ge", "Rh", "Rh", "Rh", "Rh", "Rh", "Rh", "Ge", "Ge", "Ge", "Rh", "Rh", "Rh"], "cartesian_positions_angstrom": [[-1.222, 7.315, -15.561], [-3.87, 9.883, -15.542], [1.539, 4.578, -15.468], [-6.154, 7.608, -15.241], [-3.444, 5.054, -15.109], [-0.717, 2.338, -15.103], [-1.058, 4.76, -14.487], [1.613, 1.724, -14.15], [-4.005, 7.314, -14.088], [1.005, 6.884, -13.605], [-1.35, 6.94, -13.228], [0.974, 4.486, -13.124], [-4.051, 9.827, -13.18], [-0.474, 2.602, -12.573], [0.528, 0.608, -12.375], [-2.978, 5.409, -12.351], [-5.077, 6.198, -12.312], [2.659, 3.479, -11.898], [-2.455, 8.502, -11.899], [-5.431, 8.336, -11.755], [-2.273, 3.467, -11.501], [-2.111, 6.339, -9.979], [2.078, 5.354, -9.926], [-6.02, 6.361, -9.774], [-5.967, 9.974, -9.713], [-0.03, 5.968, -8.463], [-0.037, 1.968, -8.28], [-3.983, 6.053, -8.252], [-3.955, 10.069, -8.159], [0.043, 7.981, -7.078], [-0.071, 4.018, -7.052], [-3.954, 8.022, -6.935], [0.0, 0.035, -6.906], [-1.933, 8.012, -5.691], [-5.987, 8.035, -5.66], [1.947, 4.018, -5.699], [-2.022, 4.004, -5.697], [-2.006, 6.018, -4.14], [-2.006, 10.03, -4.14], [2.006, 2.006, -4.14], [2.006, 6.018, -4.14], [0.0, 6.018, -2.588], [-4.012, 6.018, -2.588], [-4.012, 10.03, -2.588], [0.0, 2.006, -2.588], [0.0, 8.024, -1.294], [-4.012, 8.024, -1.294], [0.0, 0.0, -1.294], [0.0, 4.012, -1.294], [-2.006, 8.024, 0.0], [-6.018, 8.024, 0.0], [2.006, 4.012, 0.0], [-2.006, 4.012, 0.0], [-2.006, 6.018, 1.552], [-2.006, 10.03, 1.552], [2.006, 2.006, 1.552], [2.006, 6.018, 1.552], [0.0, 6.018, 3.104], [-4.012, 6.018, 3.104], [-4.012, 10.03, 3.104], [0.0, 2.006, 3.104], [0.0, 8.024, 4.398], [-4.012, 8.024, 4.398], [0.0, 0.0, 4.398], [0.0, 4.012, 4.398], [-1.99, 7.991, 5.635], [-6.019, 8.042, 5.696], [1.987, 4.075, 5.694], [-2.005, 3.981, 5.786], [-2.01, 9.977, 7.149], [2.055, 2.083, 7.201], [-1.918, 6.066, 7.256], [1.892, 5.984, 7.401], [0.088, 1.505, 8.707], [-4.02, 6.084, 8.737], [-3.982, 9.841, 8.771], [-0.112, 6.045, 9.149], [-4.608, 7.952, 9.899], [-2.12, 7.204, 10.137], [-3.584, 4.238, 10.175], [-7.175, 7.661, 10.161], [-0.297, 2.49, 10.604], [-1.128, 4.588, 10.712], [1.213, 5.788, 11.538], [-1.537, 8.703, 11.708], [-4.794, 10.395, 12.015], [-0.551, 0.708, 11.994], [-3.942, 8.25, 12.044], [1.096, 3.122, 12.235], [-6.469, 6.703, 12.375], [-1.622, 6.208, 12.488], [-3.325, 4.077, 12.618], [-1.131, 3.603, 13.685], [-4.13, 6.308, 13.706], [-6.774, 8.894, 13.759], [0.603, 5.479, 13.888], [-1.829, 8.33, 13.972], [-4.652, 10.959, 14.175], [-2.081, 5.573, 14.903], [-4.722, 8.275, 14.935], [0.699, 2.859, 15.095], [2.334, 4.651, 15.494], [-0.281, 7.215, 15.476], [-2.982, 9.885, 15.566], [-1.905, 3.018, 16.017], [-4.561, 5.694, 16.106], [-7.232, 8.339, 16.165], [0.05, 5.016, 16.844], [-2.545, 7.668, 16.849], [-5.224, 10.338, 16.925], [-2.277, 5.314, 17.546], [-4.923, 7.962, 17.5], [0.416, 2.632, 17.562], [0.02, 7.595, 17.906], [-2.644, 10.258, 17.96], [2.681, 4.917, 17.903], [-1.406, 3.495, 18.93], [-4.071, 6.177, 18.961], [-6.743, 8.827, 18.955], [0.86, 5.762, 19.276], [-1.799, 8.433, 19.306], [-4.475, 11.125, 19.315], [-1.48, 6.088, 19.981], [-4.163, 8.751, 19.967], [1.183, 3.404, 19.951], [-3.5, 4.072, 20.745], [-6.153, 6.763, 20.794], [-0.8, 1.397, 20.748], [-1.115, 3.792, 21.361], [-3.776, 6.459, 21.433], [-6.447, 9.123, 21.453], [0.693, 5.53, 21.776], [-2.038, 8.238, 21.801], [-4.725, 10.862, 21.79]]}}, {"contact_face": "(001)", "contact_strains_percent": [6.1, 3.3], "area_angstrom2": 96.6, "formula": "Al23Ge35In24P53Rh77", "electron_barrier_eV": 1.2, "hole_barrier_eV": 1.03, "interface_energy_J_per_m2": 0.5, "rough_electron_barriers_at_the_semiconductors_upper_and_lower_faces_from_the_field_in_its_middle_eV": [1.04, 1.36], "k_mesh": [6, 2, 1], "largest_force_eV_per_angstrom": 0.08, "relaxation_settled": true, "thickest_mixed_layer_angstrom": 2.3, "contact_atoms": 112, "contact_atoms_over_3.6_angstrom_from_the_semiconductors": 69, "structure_from_the_learned_potential": {"lattice_angstrom": [[4.012, 4.012, 0.0], [-12.035, 12.035, 0.0], [-2.138, 0.173, 40.079]], "species": ["Rh", "Rh", "Rh", "Rh", "Ge", "Ge", "Ge", "Ge", "Rh", "Rh", "Rh", "Rh", "Rh", "P", "Rh", "Ge", "Ge", "Rh", "Ge", "Rh", "Rh", "Rh", "P", "Rh", "Rh", "P", "P", "P", "Rh", "In", "In", "In", "In", "In", "In", "P", "P", "P", "P", "P", "P", "Al", "Al", "Al", "Al", "Al", "Al", "P", "P", "P", "P", "P", "P", "In", "In", "In", "In", "In", "In", "P", "P", "P", "P", "P", "P", "Al", "Al", "Al", "Al", "Al", "Al", "P", "P", "P", "P", "P", "P", "In", "In", "In", "In", "In", "In", "P", "P", "P", "P", "P", "P", "Al", "Al", "Al", "Al", "Al", "Al", "P", "P", "P", "P", "P", "P", "In", "In", "In", "In", "In", "In", "P", "P", "P", "P", "P", "P", "Al", "Al", "Al", "Al", "Rh", "P", "Rh", "Rh", "P", "P", "Rh", "P", "Rh", "P", "P", "Rh", "Rh", "Rh", "Al", "Rh", "Ge", "Rh", "Ge", "Ge", "Rh", "Rh", "Ge", "Rh", "Rh", "Rh", "Rh", "Ge", "Ge", "Ge", "Ge", "Rh", "Rh", "Rh", "Rh", "Rh", "Rh", "Rh", "Rh", "Ge", "Ge", "Ge", "Ge", "Rh", "Rh", "Rh", "Rh", "Rh", "Rh", "Rh", "Rh", "Ge", "Ge", "Ge", "Ge", "Rh", "Rh", "Rh", "Rh", "Rh", "Rh", "Rh", "Rh", "Ge", "Ge", "Ge", "Ge", "Rh", "Rh", "Rh", "Rh", "Rh", "Rh", "Rh", "Rh", "Ge", "Ge", "Ge", "Ge", "Rh", "Rh", "Rh", "Rh", "Rh", "Rh", "Rh", "Rh", "Ge", "Ge", "Ge", "Ge", "Rh", "Rh", "Rh", "Rh"], "cartesian_positions_angstrom": [[2.312, 3.961, -14.865], [-0.668, 7.058, -14.836], [-6.483, 12.841, -14.775], [-3.54, 9.909, -14.746], [-5.819, 7.681, -14.796], [-2.823, 4.78, -14.788], [-8.858, 10.662, -14.742], [0.146, 1.642, -14.651], [-9.274, 13.224, -13.938], [-3.497, 7.153, -13.826], [-0.329, 4.333, -13.647], [-6.27, 9.962, -13.657], [-7.537, 15.233, -13.019], [2.319, 3.536, -12.655], [1.982, 5.785, -12.604], [-7.273, 12.82, -12.511], [-0.325, 6.543, -12.518], [-6.312, 7.256, -12.447], [-4.111, 9.575, -12.365], [-2.846, 4.58, -12.408], [-8.76, 10.904, -12.363], [0.746, 2.013, -12.259], [-4.314, 6.23, -11.959], [-1.707, 8.441, -11.918], [-5.154, 11.958, -11.83], [-7.296, 9.207, -11.738], [-0.962, 3.508, -11.55], [-10.39, 12.125, -11.31], [-4.183, 7.889, -10.514], [-1.906, 6.326, -10.068], [2.012, 5.33, -9.912], [-5.873, 13.746, -9.873], [-6.004, 10.362, -9.792], [-2.051, 9.947, -9.727], [1.912, 2.368, -9.707], [0.005, 6.002, -8.398], [-7.972, 14.01, -8.363], [-3.915, 6.094, -8.337], [-0.112, 1.975, -8.235], [-4.032, 10.011, -8.215], [-7.991, 10.076, -8.2], [0.034, 8.012, -7.089], [-0.073, 4.019, -7.022], [-8.008, 16.023, -7.002], [-8.043, 12.074, -6.966], [-7.989, 8.064, -6.953], [-3.98, 8.003, -6.943], [-6.008, 12.042, -5.691], [-10.037, 12.036, -5.672], [-1.947, 8.03, -5.71], [-5.992, 8.016, -5.67], [1.978, 3.997, -5.728], [-2.042, 4.022, -5.694], [-6.018, 10.03, -4.14], [-6.018, 14.041, -4.14], [-2.006, 6.018, -4.14], [-2.006, 10.03, -4.14], [-10.03, 14.041, -4.14], [2.006, 6.018, -4.14], [-4.012, 10.03, -2.588], [-8.024, 10.03, -2.588], [0.0, 6.018, -2.588], [-4.012, 6.018, -2.588], [-8.024, 14.041, -2.588], [0.0, 2.006, -2.588], [-4.012, 12.035, -1.294], [-8.024, 12.035, -1.294], [0.0, 8.024, -1.294], [-4.012, 8.024, -1.294], [0.0, 0.0, -1.294], [0.0, 4.012, -1.294], [-6.018, 12.035, 0.0], [-10.03, 12.035, 0.0], [-2.006, 8.024, 0.0], [-6.018, 8.024, 0.0], [2.006, 4.012, 0.0], [-2.006, 4.012, 0.0], [-6.018, 10.03, 1.552], [-6.018, 14.041, 1.552], [-2.006, 6.018, 1.552], [-2.006, 10.03, 1.552], [-10.03, 14.041, 1.552], [2.006, 6.018, 1.552], [-4.012, 10.03, 3.104], [-8.024, 10.03, 3.104], [0.0, 6.018, 3.104], [-4.012, 6.018, 3.104], [-8.024, 14.041, 3.104], [0.0, 2.006, 3.104], [-4.012, 12.035, 4.398], [-8.024, 12.035, 4.398], [0.0, 8.024, 4.398], [-4.012, 8.024, 4.398], [0.0, 0.0, 4.398], [0.0, 4.012, 4.398], [-6.026, 12.082, 5.693], [-10.016, 11.981, 5.721], [-1.995, 8.009, 5.715], [-6.016, 8.0, 5.665], [2.0, 3.974, 5.711], [-2.012, 4.076, 5.662], [1.875, 6.074, 7.142], [-6.05, 10.034, 7.166], [-10.01, 13.985, 7.28], [-2.029, 10.033, 7.259], [-1.999, 6.017, 7.312], [-10.029, 10.012, 7.371], [-0.124, 1.689, 8.598], [-4.091, 10.101, 8.77], [-4.013, 6.197, 8.857], [0.028, 6.106, 8.843], [-8.044, 13.911, 8.932], [-7.92, 9.785, 8.886], [-4.179, 4.151, 9.956], [-8.113, 11.76, 10.151], [3.348, 3.992, 10.234], [-4.268, 8.182, 10.167], [-7.898, 7.888, 10.25], [-0.037, 2.955, 10.368], [-6.092, 10.177, 10.728], [0.806, 5.048, 10.801], [-2.093, 3.129, 11.168], [-10.213, 11.754, 11.291], [-7.435, 13.82, 11.313], [-2.086, 7.919, 11.314], [-2.454, 5.493, 11.346], [-5.714, 12.347, 11.461], [-6.101, 7.566, 11.708], [0.525, 1.458, 11.972], [-3.48, 9.749, 12.123], [2.577, 3.447, 12.516], [-0.44, 6.31, 12.545], [-8.006, 8.332, 13.026], [-8.801, 13.103, 13.265], [-4.908, 4.787, 13.109], [0.213, 3.693, 13.297], [-6.121, 10.07, 13.13], [-1.919, 2.212, 13.248], [-10.631, 11.284, 13.492], [-3.276, 6.593, 13.348], [-5.171, 7.921, 13.94], [-1.723, 4.909, 14.245], [-7.941, 11.033, 14.413], [1.318, 1.935, 14.634], [-2.73, 10.092, 14.488], [3.44, 4.374, 14.624], [-5.617, 13.304, 14.677], [0.426, 7.35, 14.738], [-7.981, 13.747, 15.466], [0.95, 4.717, 15.388], [-2.193, 7.631, 15.241], [-5.124, 10.794, 15.194], [-10.054, 11.725, 16.152], [-1.134, 2.719, 15.968], [-4.204, 5.671, 15.822], [-7.116, 8.673, 15.88], [-7.592, 11.223, 16.805], [1.461, 2.256, 16.968], [-1.647, 5.21, 16.71], [-4.691, 8.157, 16.588], [-5.804, 12.934, 17.057], [3.206, 3.983, 17.004], [0.083, 6.941, 17.028], [-2.936, 9.877, 16.872], [-8.64, 13.175, 18.111], [0.29, 4.172, 18.029], [-2.744, 7.12, 17.931], [-5.666, 10.108, 17.934], [-6.912, 14.902, 18.25], [2.078, 5.91, 18.17], [-0.98, 8.915, 18.122], [-3.86, 11.85, 18.128], [-8.416, 10.415, 18.98], [0.578, 1.375, 19.022], [-2.438, 4.401, 18.916], [-5.44, 7.372, 18.844], [-6.41, 12.366, 19.69], [2.57, 3.401, 19.687], [-0.468, 6.398, 19.688], [-3.433, 9.377, 19.58], [-8.968, 12.91, 20.479], [0.067, 3.888, 20.42], [-2.911, 6.866, 20.362], [-5.947, 9.912, 20.359], [-10.708, 11.15, 20.629], [-1.698, 2.156, 20.565], [-4.667, 5.135, 20.524], [-7.668, 8.153, 20.538], [-7.9, 10.973, 21.679], [1.103, 1.941, 21.667], [-1.891, 4.888, 21.649], [-4.86, 7.947, 21.555], [-5.605, 13.22, 21.828], [3.372, 4.222, 21.855], [0.375, 7.187, 21.882], [-2.601, 10.213, 21.728], [-8.147, 13.739, 22.621], [0.873, 4.712, 22.577], [-2.079, 7.677, 22.538], [-5.127, 10.719, 22.538], [-10.126, 11.724, 23.279], [-1.154, 2.656, 23.271], [-4.113, 5.735, 23.197], [-7.087, 8.728, 23.223], [-7.563, 11.15, 24.081], [1.448, 2.172, 24.026], [-1.675, 5.325, 24.023], [-4.657, 8.27, 23.949], [-5.88, 12.947, 24.214], [3.106, 3.922, 24.255], [0.135, 6.976, 24.332], [-2.888, 9.946, 24.109]]}, "structure_relaxed_in_r2scan": {"lattice_angstrom": [[4.012, 4.012, 0.0], [-12.035, 12.035, 0.0], [-2.135, 0.167, 40.08]], "species": ["Rh", "Rh", "Rh", "Rh", "Ge", "Ge", "Ge", "Ge", "Rh", "Rh", "Rh", "Rh", "Rh", "P", "Rh", "Ge", "Ge", "Rh", "Ge", "Rh", "Rh", "Rh", "P", "Rh", "Rh", "P", "P", "P", "Rh", "In", "In", "In", "In", "In", "In", "P", "P", "P", "P", "P", "P", "Al", "Al", "Al", "Al", "Al", "Al", "P", "P", "P", "P", "P", "P", "In", "In", "In", "In", "In", "In", "P", "P", "P", "P", "P", "P", "Al", "Al", "Al", "Al", "Al", "Al", "P", "P", "P", "P", "P", "P", "In", "In", "In", "In", "In", "In", "P", "P", "P", "P", "P", "P", "Al", "Al", "Al", "Al", "Al", "Al", "P", "P", "P", "P", "P", "P", "In", "In", "In", "In", "In", "In", "P", "P", "P", "P", "P", "P", "Al", "Al", "Al", "Al", "Rh", "P", "Rh", "Rh", "P", "P", "Rh", "P", "Rh", "P", "P", "Rh", "Rh", "Rh", "Al", "Rh", "Ge", "Rh", "Ge", "Ge", "Rh", "Rh", "Ge", "Rh", "Rh", "Rh", "Rh", "Ge", "Ge", "Ge", "Ge", "Rh", "Rh", "Rh", "Rh", "Rh", "Rh", "Rh", "Rh", "Ge", "Ge", "Ge", "Ge", "Rh", "Rh", "Rh", "Rh", "Rh", "Rh", "Rh", "Rh", "Ge", "Ge", "Ge", "Ge", "Rh", "Rh", "Rh", "Rh", "Rh", "Rh", "Rh", "Rh", "Ge", "Ge", "Ge", "Ge", "Rh", "Rh", "Rh", "Rh", "Rh", "Rh", "Rh", "Rh", "Ge", "Ge", "Ge", "Ge", "Rh", "Rh", "Rh", "Rh", "Rh", "Rh", "Rh", "Rh", "Ge", "Ge", "Ge", "Ge", "Rh", "Rh", "Rh", "Rh"], "cartesian_positions_angstrom": [[2.343, 3.987, -14.92], [-0.637, 7.069, -14.883], [-6.481, 12.897, -14.819], [-3.557, 9.961, -14.786], [-5.818, 7.719, -14.8], [-2.784, 4.803, -14.759], [-8.839, 10.69, -14.725], [0.162, 1.643, -14.655], [-9.292, 13.218, -13.954], [-3.51, 7.217, -13.792], [-0.24, 4.306, -13.608], [-6.298, 10.0, -13.633], [-7.565, 15.257, -13.022], [2.272, 3.49, -12.746], [1.996, 5.728, -12.543], [-7.245, 12.808, -12.553], [-0.28, 6.565, -12.576], [-6.294, 7.25, -12.471], [-4.086, 9.539, -12.416], [-2.775, 4.634, -12.38], [-8.752, 10.899, -12.334], [0.723, 1.974, -12.228], [-4.329, 6.206, -11.972], [-1.674, 8.431, -11.919], [-5.126, 11.957, -11.836], [-7.267, 9.187, -11.672], [-0.97, 3.481, -11.494], [-10.397, 12.089, -11.292], [-4.163, 7.862, -10.521], [-1.883, 6.342, -10.051], [2.021, 5.341, -9.869], [-5.86, 13.714, -9.865], [-6.013, 10.385, -9.796], [-2.075, 9.95, -9.743], [1.891, 2.401, -9.719], [0.003, 6.0, -8.373], [-7.979, 14.003, -8.388], [-3.929, 6.089, -8.344], [-0.099, 1.96, -8.213], [-4.046, 9.997, -8.212], [-7.989, 10.073, -8.19], [0.032, 8.016, -7.085], [-0.075, 4.007, -7.009], [-8.005, 16.001, -6.999], [-8.054, 12.074, -6.971], [-8.002, 8.056, -6.953], [-3.985, 7.988, -6.933], [-6.021, 12.043, -5.69], [-10.039, 12.037, -5.669], [-1.95, 8.03, -5.707], [-6.002, 8.012, -5.673], [1.98, 3.996, -5.721], [-2.044, 4.022, -5.69], [-6.018, 10.03, -4.14], [-6.018, 14.041, -4.14], [-2.006, 6.018, -4.14], [-2.006, 10.03, -4.14], [-10.03, 14.041, -4.14], [2.006, 6.018, -4.14], [-4.012, 10.03, -2.588], [-8.024, 10.03, -2.588], [0.0, 6.018, -2.588], [-4.012, 6.018, -2.588], [-8.024, 14.041, -2.588], [0.0, 2.006, -2.588], [-4.012, 12.035, -1.294], [-8.024, 12.035, -1.294], [0.0, 8.024, -1.294], [-4.012, 8.024, -1.294], [0.0, 0.0, -1.294], [0.0, 4.012, -1.294], [-6.018, 12.035, 0.0], [-10.03, 12.035, 0.0], [-2.006, 8.024, 0.0], [-6.018, 8.024, 0.0], [2.006, 4.012, 0.0], [-2.006, 4.012, 0.0], [-6.018, 10.03, 1.552], [-6.018, 14.041, 1.552], [-2.006, 6.018, 1.552], [-2.006, 10.03, 1.552], [-10.03, 14.041, 1.552], [2.006, 6.018, 1.552], [-4.012, 10.03, 3.104], [-8.024, 10.03, 3.104], [0.0, 6.018, 3.104], [-4.012, 6.018, 3.104], [-8.024, 14.041, 3.104], [0.0, 2.006, 3.104], [-4.012, 12.035, 4.398], [-8.024, 12.035, 4.398], [0.0, 8.024, 4.398], [-4.012, 8.024, 4.398], [0.0, 0.0, 4.398], [0.0, 4.012, 4.398], [-6.03, 12.093, 5.681], [-10.019, 11.982, 5.73], [-1.999, 8.019, 5.719], [-6.024, 8.005, 5.669], [1.997, 3.975, 5.715], [-2.013, 4.085, 5.667], [1.86, 6.077, 7.132], [-6.059, 10.052, 7.141], [-10.012, 13.982, 7.28], [-2.051, 10.04, 7.262], [-2.018, 6.027, 7.317], [-10.026, 10.004, 7.373], [-0.141, 1.711, 8.618], [-4.128, 10.116, 8.775], [-4.052, 6.223, 8.843], [0.017, 6.124, 8.841], [-8.046, 13.924, 8.946], [-7.914, 9.8, 8.872], [-4.16, 4.166, 9.973], [-8.12, 11.783, 10.118], [3.356, 3.987, 10.239], [-4.283, 8.194, 10.172], [-7.846, 7.896, 10.241], [-0.047, 2.973, 10.396], [-6.038, 10.18, 10.737], [0.796, 5.047, 10.81], [-2.091, 3.126, 11.185], [-10.202, 11.785, 11.266], [-7.345, 13.806, 11.308], [-2.086, 7.915, 11.315], [-2.424, 5.508, 11.364], [-5.658, 12.344, 11.461], [-6.11, 7.53, 11.74], [0.544, 1.483, 11.959], [-3.462, 9.702, 12.171], [2.643, 3.463, 12.533], [-0.412, 6.31, 12.586], [-7.97, 8.328, 13.041], [-8.776, 13.096, 13.22], [-4.894, 4.78, 13.108], [0.263, 3.715, 13.279], [-6.114, 10.046, 13.137], [-1.906, 2.238, 13.265], [-10.643, 11.28, 13.466], [-3.284, 6.569, 13.377], [-5.2, 7.871, 13.962], [-1.683, 4.918, 14.262], [-7.95, 11.012, 14.406], [1.326, 1.954, 14.634], [-2.755, 10.048, 14.53], [3.472, 4.386, 14.654], [-5.618, 13.284, 14.686], [0.442, 7.377, 14.781], [-7.966, 13.72, 15.424], [0.977, 4.738, 15.365], [-2.167, 7.606, 15.216], [-5.135, 10.792, 15.182], [-10.054, 11.721, 16.139], [-1.127, 2.72, 16.015], [-4.199, 5.678, 15.848], [-7.114, 8.658, 15.92], [-7.603, 11.213, 16.791], [1.457, 2.243, 16.974], [-1.641, 5.208, 16.723], [-4.7, 8.156, 16.616], [-5.839, 12.936, 17.073], [3.174, 3.98, 17.004], [0.095, 6.931, 17.051], [-2.938, 9.854, 16.897], [-8.638, 13.184, 18.102], [0.312, 4.188, 18.027], [-2.721, 7.14, 17.939], [-5.67, 10.122, 17.943], [-6.924, 14.917, 18.232], [2.086, 5.913, 18.188], [-0.964, 8.909, 18.128], [-3.88, 11.849, 18.132], [-8.435, 10.397, 18.946], [0.553, 1.349, 18.998], [-2.451, 4.392, 18.901], [-5.467, 7.348, 18.826], [-6.43, 12.334, 19.718], [2.564, 3.375, 19.714], [-0.481, 6.384, 19.74], [-3.464, 9.371, 19.636], [-8.954, 12.907, 20.469], [0.066, 3.904, 20.411], [-2.916, 6.887, 20.352], [-5.922, 9.898, 20.364], [-10.678, 11.165, 20.606], [-1.668, 2.176, 20.57], [-4.647, 5.17, 20.518], [-7.65, 8.175, 20.537], [-7.91, 10.951, 21.665], [1.103, 1.944, 21.644], [-1.911, 4.876, 21.653], [-4.89, 7.908, 21.579], [-5.612, 13.21, 21.823], [3.387, 4.22, 21.843], [0.367, 7.192, 21.888], [-2.616, 10.198, 21.758], [-8.119, 13.748, 22.567], [0.883, 4.732, 22.533], [-2.072, 7.697, 22.488], [-5.108, 10.725, 22.509], [-10.137, 11.732, 23.285], [-1.131, 2.637, 23.287], [-4.114, 5.716, 23.212], [-7.081, 8.744, 23.236], [-7.59, 11.163, 24.074], [1.446, 2.155, 24.006], [-1.681, 5.316, 24.024], [-4.655, 8.274, 23.969], [-5.878, 12.961, 24.209], [3.108, 3.898, 24.227], [0.148, 6.992, 24.319], [-2.869, 9.957, 24.147]]}}], "notes_on_the_results": {"notes": ["in cells 1, 2, 3 and 4 the two interfaces together are rich in the semiconductor's anions, as the search could choose among a face's endings and add atoms; a real contact with fewer to draw on could have another barrier", "in all of its cells the two crystals have mixed, so the interface isn't abrupt: the barrier there is that of the mixed layer found, and not of the contact's own crystal and face, and the interface energy includes the heat of that reaction, as far as this thin cell and short search let it go", "the search could add or remove atoms at the chemical potentials given, as if from a reservoir, and the interface energy includes what that gained; had the two crystals been their only source, with pure elements left over or the alloy's proportions shifted, the same cells would give 0.82 J/m², or less if those elements reacted in turn", "along (001) this ordered alloy is a stack of pure planes, and the search tried only three of each face's four endings, so which parent compound's layer meets the contact, and a surplus of up to a plane, may come from that limit or from only a slight preference"]}, "run_times": ["structure search with the learned potential PET-MAD, 4 runs (133 to 212 atoms): 721 to 1,512 s each on 16 vCPUs (AMD EPYC).", "r²SCAN relaxation in our DFT code, 4 runs (133 to 212 atoms): 95 to 803 s each on 16 vCPUs (AMD EPYC, Intel Xeon).", "r²SCAN single point in our DFT code (209 atoms): 475 s on 60 vCPUs (Intel Xeon).", "r²SCAN single point in our DFT code, 2 runs (133 to 134 atoms): 174 to 203 s each on 16 vCPUs (AMD EPYC, Intel Xeon).", "r²SCAN single point in our DFT code (212 atoms): 292 s on 60 vCPUs (Intel Xeon)."]}